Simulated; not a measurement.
{"formula": "Sc2Ir4GaAl", "space_group": "P4/mmm", "property": "Mössbauer parameters", "of": {"nucleus": "193Ir"}, "method": {"name": "r²SCAN", "program": "dft", "known_error": "These runs use's own PAW data, which differ from the ground state's."}, "notes": ["Spin–orbit coupling is left out, which can move the gradients at and beside Ir. In our tests it moved some heavy elements' by next to nothing, and Bi's in Bi₂Se₃ by over half.", "Where the asymmetry is near 1, the signs and Vzz's axis say little."], "values": {"sites": {"Ir": {"isomer_shift_mm_per_s": -0.28, "quadrupole_splitting_mm_per_s": 0.14, "Vzz_1e21_V_per_m2": 0.79, "asymmetry": 0.98}}}, "structure": {"cell": {"a": 4.389, "c": 6.208}, "sites": [["Sc", "1a", 0, 0, 0], ["Sc", "1d", 0.5, 0.5, 0.5], ["Ir", "4i", 0, 0.5, 0.2478], ["Ga", "1b", 0, 0, 0.5], ["Al", "1c", 0.5, 0.5, 0]], "relaxed_in": "r²SCAN", "starting_structure": "a calculated one from the Open Quantum Materials Database"}, "ground_state": {"method": "r²SCAN", "program": "dft", "energy_above_hull_meV_per_atom": 0, "magnetic_order": "none"}, "notes_on_the_results": {"notes": ["The parameters are for atoms at rest. Velocities are for the γ ray of 73 keV. The splitting has the sign of eQVzz, for the ground level's tabulated quadrupole moment Q of +751 mb (Stone, IAEA, INDC(NDS)-0833, 2021).", "At Ir the asymmetry is so near 1 that the quadrupole splitting and Vzz have no sign.", "By Löwdin's projections in the DFT code, Ir's d orbitals hold 8.11 electrons, and dxy + dx²−y² − (dxz + dyz)/2 − dz² is 0.00, with z along the axis of Vzz. These counts move charge from anions to cations, so they compare only between sites with like neighbours, and to about 0.03 electron. A positive imbalance makes Vzz more positive, but uneven p orbitals, which aren't counted, often outweigh it.", "The isomer shift is against Ir metal, from the density at the nucleus by a straight line that is fitted to the measured shifts of 7 sites. So few sites make the known error itself unsure, and five of them are complex ions, which we calculated in salts of our own choice."]}, "run_times": {"this_property": ["r²SCAN single point with electric field gradients (8 atoms, 3,380 k-points): 70 s on 4 vCPUs (Intel Xeon).", "r²SCAN single point with electric field gradients on a coarser k-mesh as a check (8 atoms, 1,536 k-points): 22 s on 4 vCPUs (Intel Xeon).", "r²SCAN single point (8 atoms, 720 k-points): 21 s on 4 vCPUs (AMD EPYC).", "Together these used 7.5 vCPU-minutes."]}}